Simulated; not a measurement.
{"formula": "HgOs2F11", "space_group": "C2/m", "property": "Bader charges", "method": {"name": "r²SCAN, with Bader's analysis of the density", "program": "our DFT code", "known_error": "In our tests on over 100 crystals, our DFT code's and VASP's mean charges of an element differed by 0.01 e in the median, and by about 0.3 e at most, in perchlorates, where our DFT code's match a calculation with all the electrons."}, "notes": ["Sites are numbered by element in the order of the structure's list, and are given only where an element's atoms differ by 0.05 e or more.", "A Bader charge is not an oxidation state: in a salt it's usually smaller, and in an alloy it also counts how the atoms share the space.", "Our own script averages the atoms' charges, and gives any maximum of the density on a bond between two like atoms of a non-metal or metalloid to those atoms.", "The values leave out spin–orbit coupling.", "The remaining notes are on the crystal's structure and ground state.", "The magnetic orders were compared without spin–orbit coupling, which is strong on Os, and can change which is lowest.", "r²SCAN can choose the wrong magnetic order, or give one to a crystal that really has none."], "caution": "The crystal's structure or ground state is in some doubt; see the notes after the results.", "structure": {"cell": {"a": 13.115, "b": 10.727, "c": 9.168, "beta": 134.32}, "sites": [["Hg", "4g", 0, 0.2465, 0], ["Os", "4i", 0.1672, 0, 0.5294], ["Os", "4i", 0.3331, 0, 0.1954], ["F", "2c", 0, 0, 0.5], ["F", "2d", 0, 0.5, 0.5], ["F", "4i", 0.1792, 0, 0.919], ["F", "4i", 0.32, 0, 0.5578], ["F", "8j", 0.0744, 0.1258, 0.3298], ["F", "8j", 0.0758, 0.375, 0.8229], ["F", "8j", 0.245, 0.377, 0.2671], ["F", "8j", 0.2461, 0.1235, 0.2244]], "relaxed_in": "r²SCAN", "starting_structure": "a calculated one from the Alexandria database"}, "values": {"mean_charges_e": {"Hg": 0.93, "Os": 2.74, "F": -0.58}, "charges_of_unlike_sites_e": {"F1": -0.65, "F2": -0.65, "F3": -0.53, "F4": -0.53, "F5": -0.59, "F6": -0.59, "F7": -0.59, "F8": -0.59}, "mean_basin_volumes_Å3": {"Hg": 26.9, "Os": 10.6, "F": 14.8}}, "ground_state": {"method": "r²SCAN", "program": "our DFT code", "energy_above_hull_meV_per_atom": 32, "magnetic_order": "antiferromagnetic"}, "notes_on_the_results": {"notes": ["The basins leave out 8% of the cell, where the density is under 0.001 electrons per bohr³.", "The remaining notes are on the crystal's structure and ground state.", "The crystal's relaxation began in space group I4/mcm with 28 atoms in the primitive cell, and didn't keep that symmetry.", "Against the structure on which the magnetic orders were first compared, the lowest one's relaxation strains the crystal by up to 1.2% and shifts atoms by up to 0.40 Å.", "Without a U, the gap in r²SCAN of a compound with moments on an open d shell can be several times too narrow."]}, "run_times": {"this_property": ["Our DFT code, r²SCAN single point with Bader charges (56 atoms, 48 k-points, spin-polarised): 83 s on 16 vCPUs (AMD EPYC)."]}}